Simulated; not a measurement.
{"formula": "Pb4FeSb6S14", "space_group": "P2_1/c", "property": "the electronic and static permittivities, Born charges and optical vibrations at Γ", "method": {"name": "the dielectric response, starting from the crystal as relaxed in r²SCAN", "program": "our DFT code", "run_in": "r²SCAN, with PBEsol+U's ε∞", "by_quantity": ["birefringence: PBEsol+U, on the structure from r²SCAN, of the electrons alone, at long wavelengths; in size", "electronic permittivity: PBEsol+U, on the structure from r²SCAN", "refractive index: PBEsol+U, on the structure from r²SCAN, of the electrons alone, at long wavelengths"], "in_general": "Perturbation theory gives the electronic permittivity and, except in most magnets, the Born charges. Where it can't take the ground state's functional, another stands in. Harmonic vibrations give the ions' part. Against measurements, r²SCAN's electronic permittivity was typically 5% off (HSE06's 2%), at worst 31% high or 66% low, and the top frequency 3%. Across 120 crystals, r²SCAN's static permittivity was typically 4% off below 20, and 21% above. Our DFT code gives the electrons' response and force constants. A repeat uses VASP. Our own scripts take slopes where runs give only forces or Berry phases, impose symmetry and sum rules, find the modes, and apply Gonze and Lee's formulas."}, "caution": "Some of these results are doubtful; see the notes after them.", "structure": {"cell": {"a": 4.095, "b": 19.409, "c": 15.75, "beta": 92.14}, "sites": [["Pb", "4e", 0.0403, 0.1387, 0.1792], ["Pb", "4e", 0.0717, 0.2438, 0.4207], ["Fe", "2a", 0, 0, 0], ["Sb", "4e", 0.3544, 0.6611, 0.8751], ["Sb", "4e", 0.3591, 0.5548, 0.1052], ["Sb", "4e", 0.3918, 0.0579, 0.8172], ["S", "4e", 0.0133, 0.6017, 0.5831], ["S", "4e", 0.0303, 0.0083, 0.2844], ["S", "4e", 0.0572, 0.1062, 0.4985], ["S", "4e", 0.1039, 0.2027, 0.7172], ["S", "4e", 0.4107, 0.7304, 0.4538], ["S", "4e", 0.4382, 0.6617, 0.1869], ["S", "4e", 0.4726, 0.5449, 0.4064]], "relaxed_in": "r²SCAN", "starting_structure": "a measured one from the Crystallography Open Database"}, "values": {"electronic_permittivity": "11.9 (in PBEsol+U, on the structure from r²SCAN)", "static_permittivity": null, "refractive_index": "3.449 (in PBEsol+U, on the structure from r²SCAN)", "birefringence": "0.452 (in PBEsol+U, on the structure from r²SCAN)", "lowest_optical_vibration_at_Γ_in_cm⁻¹": "19 (in r²SCAN)", "highest_vibration_at_Γ_without_the_longitudinal_shift_in_cm⁻¹": "340 (in r²SCAN)", "highest_vibration_at_Γ_with_the_longitudinal_shift_in_cm⁻¹": 342}, "notes_on_the_results": {"notes": ["Our DFT code calculated the vibrations at Γ and the Born charges in r²SCAN, from the forces and the Berry phases with atoms moved, for the relaxed crystal, in its magnetic order. Perturbation theory here doesn't take that functional with spin, so the electronic permittivity is PBEsol+U's, on the same structure. HSE06 gave no electronic permittivity. The response to a field didn't converge with the k-points of our usual mesh, and no finer one was run. So PBEsol stood in, with a U of 3.5 eV on Fe. In our tests PBEsol+U's value was 8 to 34% above HSE06's in seven magnets, so it doesn't compare well with another crystal's in HSE06.", "Electronic permittivity ε∞, with the ions held: 10.37 along b, and from 11.82 to 13.49 in the plane of a and c, with a mean of 11.90. Well below the gap and above the vibrations, the mean gives a refractive index of 3.449, and the birefringence is 0.452.", "Born charges in e, as means over directions, with their range over an element's sites: Pb +3.91 to +4.05, Fe +2.59, Sb +3.75 to +3.85, S −3.37 to −2.59.", "The static permittivity is too unsure to count as a result. A polar vibration, at 27 cm⁻¹, is too near zero to tell whether the crystal would distort, since for such a vibration a real frequency under 29 cm⁻¹ can't be told from an imaginary one. As calculated, the static permittivity would be 47.1 along b, and from 44.1 to 60.1 in the plane of a and c, with a mean of 50.4. The lowest vibration that adds 0.1 or more is at 19 cm⁻¹ (kinetic energy 47% Pb, 29% Sb and 16% S). The polar vibrations' mean frequency, weighted by what each adds and taken over inverse squares, is only roughly 43 cm⁻¹.", "Optical vibrations at Γ, without the longitudinal shift, run from 19 to 340 cm⁻¹, and number 147. The lowest one's kinetic energy is 47% Pb, 29% Sb and 16% S, and the highest one's 81% S and 15% Sb. With the field that a long polar wave brings, the highest frequency in any direction is 342 cm⁻¹.", "A comparison in PBEsol, with a U of 3.5 eV on Fe, on the crystal relaxed again, gave no result. The response to a field would need more k-points than we allow for this cell."], "on_the_method": {"caveats": ["The static permittivity is too unsure to count as a result. A polar vibration, at 27 cm⁻¹, is too near zero to tell whether the crystal would distort, since for such a vibration a real frequency under 29 cm⁻¹ can't be told from an imaginary one.", "Our DFT code calculated the vibrations at Γ and the Born charges in r²SCAN, from the forces and the Berry phases with atoms moved, for the relaxed crystal, in its magnetic order. Perturbation theory here doesn't take that functional with spin, so the electronic permittivity is PBEsol+U's, on the same structure. HSE06 gave no electronic permittivity. The response to a field didn't converge with the k-points of our usual mesh, and no finer one was run. So PBEsol stood in, with a U of 3.5 eV on Fe. In our tests PBEsol+U's value was 8 to 34% above HSE06's in seven magnets, so it doesn't compare well with another crystal's in HSE06."]}}, "run_times": {"this_calculation": ["Our DFT code, r²SCAN finite-difference Γ-point phonons with their ground state, with its SCF unconverged (50 atoms, 20 k-points, spin-polarised): 16 min on 16 vCPUs (Intel Xeon).", "Our DFT code, r²SCAN finite-difference Γ-point phonons with their ground state (50 atoms, 20 k-points, spin-polarised): 9.1 h on 16 vCPUs (Intel Xeon).", "Our DFT code, r²SCAN single point with Berry-phase polarisation, 70 runs (50 atoms, 54 k-points, spin-polarised): 30 min to 2.6 h each on 16 vCPUs, summing to 70 h.", "Our DFT code, r²SCAN single point with Berry-phase polarisation, 6 runs (50 atoms, 54 k-points, spin-polarised): 41 to 52 min each on 32 vCPUs (AMD EPYC), summing to 4.5 h.", "Our DFT code, r²SCAN single point with Berry-phase polarisation, with its SCF unconverged, 59 runs (50 atoms, 54 k-points, spin-polarised): 33 min to 1.8 h each on 16 vCPUs, summing to 61 h.", "Our DFT code, HSE06 single point (50 atoms, 8 k-points, spin-polarised): 5.2 min on 16 vCPUs (AMD EPYC).", "Our DFT code, HSE06 DFPT permittivity and Born charges with their ground state (50 atoms, 8 k-points, spin-polarised): 18 h on 32 vCPUs (AMD EPYC).", "Our DFT code, PBEsol+U single point, 4 runs (50 atoms, spin-polarised): from 40 s (8 k-points) to 2.0 min (40 k-points) on 16 vCPUs, summing to 5.2 min.", "Our DFT code, PBEsol+U search for the lowest filling of the orbitals (50 atoms, 4 k-points, spin-polarised, light settings): 47 s on 16 vCPUs (AMD EPYC).", "Our DFT code, PBEsol+U single point with band energies, 4 runs (50 atoms, 40 k-points, spin-polarised): from 76 s to 6.5 min (both of those: bands at 36 k-points) on 16 vCPUs, summing to 12 min.", "Our DFT code, PBEsol+U DFPT permittivity and Born charges with their ground state (50 atoms, 8 k-points, spin-polarised): 59 min on 16 vCPUs (Intel Xeon).", "Our DFT code, PBEsol+U DFPT permittivity and Born charges with their ground state, 2 runs (50 atoms, spin-polarised): 80 min (20 k-points) and 2.1 h (80 k-points) on 32 vCPUs (AMD EPYC).", "Our DFT code, PBEsol+U relaxation (50 atoms, 8 k-points, spin-polarised, 11 steps): 1.7 min on 16 vCPUs (AMD EPYC).", "Our DFT code, PBEsol+U DFPT Γ-point phonons, permittivity and Born charges with their ground state (50 atoms, 20 k-points, 48-point k-mesh for the field's response in a reduced basis, spin-polarised): 6.7 h on 32 vCPUs (AMD EPYC).", "Together these used 3320 vCPU-hours."]}}